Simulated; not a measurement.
{"formula": "CaNi(SeO4)2", "space_group": "R-3", "property": "electric field gradients and quadrupole couplings", "method": {"name": "r²SCAN+U (U = 2.4 eV on Ni)", "program": "our DFT code", "known_error": "In our tests on 74 crystals, none a known magnet or with a U, 83 quadrupole couplings lay typically 10% from the measured ones, but small ones can be far off, and in four salts with nearly degenerate d orbitals Fe's Mössbauer splittings were mostly 1.6 to 3 times too large."}, "notes": ["The gradients are for atoms at rest. Vzz is the tensor's principal value of largest size. A coupling is the size of eQVzz/h, for the isotope's tabulated quadrupole moment Q (Stone, IAEA, INDC(NDS)-0833, 2021). A site's number counts its element's sites in the structure's order.", "The gradient at Ni is less sure than the known error says. In our repeats of gradients over 0.3 × 10²¹ V/m² that passed our other checks, our DFT code's and VASP's sizes differed by over a quarter at 17 of 48 sites of Ni and 12 of 44 of Ir, against 4% of all others.", "The gradients are those of the magnetic state, whose order, uneven filling of the orbitals or slight distortion can give a site a gradient or an asymmetry that the structure's symmetry forbids. Where it makes a site's atoms differ, the largest is given. An NQR line leaves out the hyperfine field of that order, which would split it.", "The remaining notes are on the crystal's structure and ground state.", "In our tests on oxides of divalent Mn or Ni, the gap in r²SCAN with a U was mostly too narrow, by up to 1.8 eV.", "r²SCAN+U can choose the wrong magnetic order, or give one to a crystal that really has none."], "caution": "The crystal's structure or ground state is in some doubt; see the notes after the results.", "values": {"sites": {"Ca": {"Vzz_1e21_V_per_m2": 0.116, "asymmetry": 0.0, "isotope": "43Ca", "quadrupole_coupling_size_MHz": 0.115, "highest_NQR_line_MHz": 0.025}, "Ni": {"Vzz_1e21_V_per_m2": -0.69, "asymmetry": 0.0, "isotope": "61Ni", "quadrupole_coupling_size_MHz": 2.72, "highest_NQR_line_MHz": 1.36}, "Se": {"Vzz_1e21_V_per_m2": -1.49, "asymmetry": 0.0}, "O1": {"Vzz_1e21_V_per_m2": 15.9, "asymmetry": 0.0, "Vzz_axis": "along c (towards a neighbouring Se)", "isotope": "17O", "quadrupole_coupling_size_MHz": 9.85, "highest_NQR_line_MHz": 2.96}, "O2": {"Vzz_1e21_V_per_m2": 17.3, "asymmetry": 0.36, "Vzz_axis": "towards a neighbouring Se", "isotope": "17O", "quadrupole_coupling_size_MHz": 10.7, "highest_NQR_line_MHz": 3.13}}}, "structure": {"cell": {"a": 4.87, "c": 21.099}, "sites": [["Ca", "3a", 0, 0, 0], ["Ni", "3b", 0, 0, 0.5], ["Se", "6c", 0, 0, 0.2465], ["O", "6c", 0, 0, 0.3246], ["O", "18f", 0.0046, 0.3282, 0.7748]], "relaxed_in": "r²SCAN+U (U = 2.4 eV on Ni)", "starting_structure": "a calculated one from the Alexandria database"}, "ground_state": {"method": "r²SCAN+U", "program": "our DFT code", "energy_above_hull_meV_per_atom": 91, "magnetic_order": "ferromagnetic", "kind_of_order_is_decided_in_this_method": false}, "notes_on_the_results": {"notes": ["By Löwdin's projections, O1's p orbital along the axis of Vzz holds 1.38 electrons, and the two across it 1.79 each on average; O2's p orbital along the axis of Vzz holds 1.38 electrons, and the two across it 1.81 each on average. These counts move charge from anions to cations, so they compare only between sites with like neighbours, and to about 0.03 electron. In our tests such counts followed large changes of a gradient, but not always those of about 10%.", "The remaining notes are on the crystal's structure and ground state.", "The magnetic order is undecided, since the lowest states are too close to rank with confidence.", "The gap depends on the order: in r²SCAN+U and on the same k-points, another state, with opposed spins and no net moment, has a gap that is 0.06 eV wider."]}, "run_times": {"this_property": ["Our DFT code, r²SCAN+U single point with electric field gradients (12 atoms, 256 k-points, spin-polarised): 15 s on 16 vCPUs (AMD EPYC).", "Our DFT code, r²SCAN+U single point (12 atoms, 256 k-points, spin-polarised): 16 s on 16 vCPUs (AMD EPYC).", "Together these used 8.3 vCPU-minutes."]}}